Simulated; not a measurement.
{"formula": "MoP4", "space_group": "C2/c", "property": "surface energy and work function", "of": {"face": "(0 1 0)", "terminations": ["2 P, with Mo at 0.38 Å beneath it as cut", "2 P, with 2 P at 0.60 Å beneath it as cut"]}, "method": {"name": "r²SCAN on a slab", "program": "dft", "known_error": "In our r²SCAN tests, work functions were 0.2 eV too low on average and up to 0.7 (37 faces of 16 crystals), and five elements' mean surface energies within 21% of measurement; compounds' are untested."}, "notes": ["The surface stress is rough: in our test on one face of a metal, it went from 0.8 to 1.9 N/m with the mesh and the thickness.", "The cut breaks 6.9 Mo–P (2.46 Å) and 6.9 P–P (2.24 Å) bonds per nm², for the two new faces together.", "The slab's two sides differ, so its energy and stress are their means, and any pair of numbers is in the order of the terminations.", "The slab is bare and stoichiometric. A learned potential (PET-OMat) chose its cut and starting positions, from which r²SCAN relaxed it, with its middle held. A reconstruction may have been missed, and no other thickness was tried.", "The remaining notes are on the crystal's structure and ground state.", "The measured crystal that matches it was made under high pressure, and may be only metastable at normal pressure."], "values": {"mean_surface_energy_J_per_m2": 1.34, "work_function_eV": [4.62, 5.31], "mean_tensile_surface_stress_averaged_over_directions_N_per_m": -0.2, "outer_atoms_move_out_from_slab_middle_A": [{"P": -0.08}, {"P": -0.03}]}, "structure": {"cell": {"a": 5.324, "b": 11.167, "c": 5.861, "beta": 110.8}, "sites": [["Mo", "4e", 0, 0.0595, 0.25], ["P", "8f", 0.222, 0.2769, 0.811], ["P", "8f", 0.2207, 0.4064, 0.3164]], "relaxed_in": "r²SCAN", "starting_structure": "a measured one from the Crystallography Open Database", "slab": {"atoms": 30, "thickness_A": 16.7, "surface_cell": {"a": 5.32, "b": 5.86, "gamma": 110.8}}}, "ground_state": {"method": "r²SCAN", "program": "dft", "energy_above_hull_meV_per_atom": 0, "magnetic_order": "none"}, "run_times": {"this_property": ["The learned potential PET-OMat, first guess at the structure, which DFT may not use (10 atoms): 13 s on 4 vCPUs (AMD EPYC).", "The learned potential PET-OMat, screening and relaxations of candidate slabs, 4 runs (at most 112 atoms): from 53 s (1 face) to 3.4 min (14 faces) on 16 vCPUs, summing to 6.9 min.", "r²SCAN relaxation in a fixed cell, 4 runs (cell with vacuum): from 31 s (30 atoms, 42 k-points, 6 steps) to 64 s (30 atoms, 42 k-points, 7 steps) on 16 vCPUs (AMD EPYC), summing to 3.2 min.", "r²SCAN single point, 8 runs: from 20 s (10 atoms, 1,188 k-points) to 50 s (60 atoms, 50 k-points, cell with vacuum) on 16 vCPUs (AMD EPYC), summing to 4.8 min.", "Together these used 4.0 vCPU-hours.", "These runs were for 4 cuts of its faces together."]}}